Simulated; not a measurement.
{"formula": "Ca8Sb5As", "space_group": "I-4", "property": "plasma frequency and Fermi velocity", "method": {"name": "r²SCAN+rVV10", "program": "The DFT code and BoltzTraP2 26.3.1", "known_error": "In our tests on 28 metals, its plasma frequencies missed the measured ones by 13% in the median and were mostly too high, most of all in the magnets Fe and FeSn, at 1.7 and 2.6 times the measured."}, "notes": ["BoltzTraP2 interpolated the bands from 75 irreducible k-points. The sums over the Fermi surface are at 300 K, without spin–orbit coupling. The plasma frequency is Drude's, unscreened. All electrons are taken to have one mean free path λ, which isn't calculated. Correlations that make electrons heavier are left out."], "structure": {"cell": {"a": 9.312, "c": 9.396}, "sites": [["Ca", "8g", 0.0709, 0.1884, 0.3013], ["Ca", "8g", 0.0742, 0.3281, 0.956], ["Sb", "2a", 0, 0, 0], ["Sb", "8g", 0.1225, 0.2513, 0.6287], ["As", "2c", 0, 0.5, 0.25]], "relaxed_in": "r²SCAN+rVV10", "starting_structure": "a calculated one from the Alexandria database"}, "values": {"plasma_frequency_eV": 1.92, "rms_fermi_velocity_1e5_m_per_s": 2.44, "resistivity_times_mean_free_path_1e-16_ohm_m2": 37.1, "lowest_plasma_frequency_eV": 1.85, "highest_plasma_frequency_eV": 1.96, "resistivity_times_mean_free_path_along_best_axis_1e-16_ohm_m2": 35.0, "resistivity_times_mean_free_path_along_worst_axis_1e-16_ohm_m2": 42.1}, "ground_state": {"method": "r²SCAN+rVV10", "program": "dft", "energy_above_hull_meV_per_atom": 36, "magnetic_order": "none"}, "notes_on_the_results": {"notes": ["The plasma frequency is 1.96 eV in the ab plane and 1.85 along c, with a root mean square of 1.92. On their own k-mesh, these sums have 0.69 states per eV and atom at the Fermi level.", "The resistivity times λ is 35.0 × 10⁻¹⁶ Ω m² in the ab plane and 42.1 along c, with a harmonic mean of 37.1.", "The remaining notes are on the crystal's structure and ground state.", "The ground state's Fermi level lies about 0.7 eV below a gap of about 1.4 eV, with 2 holes between them for every 14 atoms."]}, "run_times": {"this_property": ["r²SCAN+rVV10 single point with band energies, 3 runs (14 atoms, 108 k-points): from 15 s (bands at 32 k-points) to 79 s (bands at 320 k-points) on 16 vCPUs (AMD EPYC), summing to 1.9 min.", "BoltzTraP2, band interpolation and Boltzmann transport, 2 runs (14 atoms, 6 bands): 3 s (32 irreducible k-points) and 3 s (75 irreducible k-points) on 4 vCPUs (AMD EPYC).", "Together these used 32 vCPU-minutes."]}}